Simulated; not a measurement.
{"formula": "EuNi2As2", "space_group": "I4/mmm", "property": "shifts of the vibrations at Γ with pressure", "method": {"name": "harmonic modes at Γ, from force constants by displacements in r²SCAN, in cells with 2% less and more volume, with the shape and atoms relaxed, in the same magnetic order", "program": "The DFT code, with our own scripts for the modes and their slopes", "known_error": "In our only test on a metal, Sb, the slope was nearly twice the measured one, while in 14 insulators without moments, half of 62 measured slopes, all under 10 cm⁻¹ per GPa, were met within 0.4."}, "notes": ["A Grüneisen parameter is −d ln ν/d ln V, and a slope is that times the frequency over the bulk modulus, both at zero pressure and 0 K.", "Under 50 cm⁻¹ neither a Grüneisen parameter nor a slope counts as a value, since a small error in the forces can change them much.", "In our tests, two codes' Grüneisen parameters differed by up to 0.15 for lines above 170 cm⁻¹, and mostly by up to 0.4 for those from 90 to 150, and none under 90 was compared. For a line near 90 cm⁻¹ that pressure softens fast, they were −5.9 and −4.4.", "In our tests on 20 non-magnetic metals in r²SCAN, 1.5 times the k-points along each axis changed the highest line's Grüneisen parameter by 3% or less in 18, and by 10 and 14% in the other two.", "The k-points can move a metal's low modes far: in our tests a denser mesh raised one by half in one metal, and made a large imaginary one real in another.", "The remaining notes are on the crystal's structure and ground state.", "r²SCAN puts Eu's filled 4f levels too high, which narrows the gap of a compound of divalent Eu or closes it, and its volume can be 5% too small.", "r²SCAN can choose the wrong magnetic order in a metal."], "caution": "Some of these results are doubtful; see the notes after them.", "values": {"highest_mode_slope_cm-1_per_GPa": 4.3, "highest_mode_gruneisen_parameter": 1.54, "least_gruneisen_parameter_of_modes_from_50_cm-1": 1.22, "modes": [{"frequency_cm-1": 36, "symmetry": "Eg", "allowed_in": "Raman", "gruneisen_parameter": null, "slope_cm-1_per_GPa": null, "kinetic_energy_and_motion": "Ni 59%, As 41%"}, {"frequency_cm-1": 113, "symmetry": "Eu", "allowed_in": "infrared", "gruneisen_parameter": 2.6, "slope_cm-1_per_GPa": 3.4, "kinetic_energy_and_motion": "Eu 63%, Ni 22%"}, {"frequency_cm-1": 118, "symmetry": "A2u", "allowed_in": "infrared", "gruneisen_parameter": 2.2, "slope_cm-1_per_GPa": 3.0, "kinetic_energy_and_motion": "Eu 62%, As 30%"}, {"frequency_cm-1": 145, "symmetry": "B1g", "allowed_in": "Raman", "gruneisen_parameter": 1.6, "slope_cm-1_per_GPa": 2.6, "kinetic_energy_and_motion": "Ni 100%"}, {"frequency_cm-1": 190, "symmetry": "A1g", "allowed_in": "Raman", "gruneisen_parameter": 2.69, "slope_cm-1_per_GPa": 6.0, "kinetic_energy_and_motion": "As 100%"}, {"frequency_cm-1": 207, "symmetry": "A2u", "allowed_in": "infrared", "gruneisen_parameter": 1.34, "slope_cm-1_per_GPa": 3.2, "kinetic_energy_and_motion": "Ni 64%, As 34%; stretches Ni–As"}, {"frequency_cm-1": 231, "symmetry": "Eu", "allowed_in": "infrared", "gruneisen_parameter": 1.22, "slope_cm-1_per_GPa": 3.3, "kinetic_energy_and_motion": "Ni 50%, As 50%; stretches Ni–As"}, {"frequency_cm-1": 239, "symmetry": "Eg", "allowed_in": "Raman", "gruneisen_parameter": 1.54, "slope_cm-1_per_GPa": 4.3, "kinetic_energy_and_motion": "As 59%, Ni 41%; stretches Ni–As"}], "bulk_modulus_GPa": 86, "percent_change_of_axes_for_1_percent_of_volume": {"a": 0.25, "c": 0.5}}, "structure": {"cell": {"a": 4.08, "c": 10.107}, "sites": [["Eu", "2a", 0, 0, 0], ["Ni", "4d", 0, 0.5, 0.25], ["As", "4e", 0, 0, 0.3651]], "relaxed_in": "r²SCAN", "starting_structure": "a calculated one from the Materials Project"}, "ground_state": {"method": "r²SCAN", "program": "dft", "energy_above_hull_meV_per_atom": 0, "magnetic_order": "antiferromagnetic"}, "notes_on_the_results": {"notes": ["If it's really a metal, free electrons largely hide the infrared lines.", "A separate calculation of its harmonic spectrum, by frozen waves, found no imaginary mode at its own wavevectors."]}, "run_times": {"this_property": ["r²SCAN relaxation in a fixed cell, 7 runs (10 atoms, 576 k-points, spin-polarised): from 22 s (2 steps) to 41 s (3 steps) on 16 vCPUs (AMD EPYC), summing to 3.4 min.", "r²SCAN finite-difference Γ-point phonons with their ground state, 3 runs (10 atoms, 576 k-points, spin-polarised): 11 to 24 min each on 16 vCPUs (Intel Xeon), summing to 51 min.", "Together these used 14 vCPU-hours."]}}